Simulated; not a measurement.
{"formula": "SrNi3Pd4O12", "space_group": "Im-3", "property": "optical response and colour of a metal", "method": {"name": "r²SCAN+U (U = 2.4 eV on Ni)", "program": "dft", "known_error": "In our tests on 21 metals, its reflectance near 633 nm missed the measured one by 4 percentage points in the median, but by 19 to 28 in copper, TiN and AuAl₂, and in an earlier test by 38 in VN."}, "notes": ["The spectrum is that of independent particles, without local fields or spin–orbit coupling. The free electrons' damping isn't calculated, but taken as 0.1 eV. The transitions between bands are smeared by 0.1 eV, and their lifetimes, which would smooth peaks and dips, are left out.", "A reflectance is a flat surface's at normal incidence, and the colour is that of its mirror reflection in daylight. They and ε are means over polarisations. The film is free-standing and has that mean ε, and the sunlight is AM1.5G. The sphere is far smaller than the wavelength, and a value for a range is a mean over photon energy. The dip is the lowest clear local minimum from 390 to 750 nm, and its place is only rough.", "These are the figures of the magnetic order that is given, and can change much with that order. The plasma energy and colour can be far off if the moments are false.", "The lowest plasmon is taken as the first energy at which ε₁ rises through zero with an ε₂ under 2, or under 5 if that zero is sharp.", "The remaining notes are on the crystal's structure and ground state.", "r²SCAN+U can choose the wrong magnetic order, or give one to a crystal that really has none."], "caution": "The crystal's structure or ground state is in some doubt; see the notes after the results.", "structure": {"cell": {"a": 7.52}, "sites": [["Sr", "2a", 0, 0, 0], ["Ni", "6b", 0, 0.5, 0.5], ["Pd", "8c", 0.25, 0.25, 0.25], ["O", "24g", 0, 0.1783, 0.3123]], "relaxed_in": "r²SCAN+U (U = 2.4 eV on Ni)", "starting_structure": "a calculated one from the Open Quantum Materials Database"}, "values": {"unscreened_plasma_energy_of_free_electrons_eV": 1.49, "lowest_plasmon_eV": null, "interband_onset_eV": null, "reflectance_percent": {"450 nm": 41, "550 nm": 35, "633 nm": 39, "650 nm": 39}, "permittivity_at_633_nm": {"ε1": 7.6, "ε2": 12}, "dip_in_reflectance": {"wavelength_nm": 540, "reflectance_percent": 35}, "interband_ε2": {"0.5 eV": 3.1, "0.75 eV": 5.3, "1 eV": 6.5, "1.25 eV": 11, "1.5 eV": 12, "2 eV": 12, "3 eV": 11, "5 eV": 5.1}, "colour_CIELAB": {"L*": 67, "a*": 5, "b*": -5, "C*": 7}, "sunlight_absorbed_by_an_opaque_piece_percent": 62, "daylight_through_a_10_nm_film_percent": 39, "absorption_of_a_small_sphere_in_water_um2_per_um3": {"400 to 700 nm": 13, "700 to 1350 nm": 4.3}, "mean_interband_ε2_from_800_to_2500_nm": 7.9}, "ground_state": {"method": "r²SCAN+U", "program": "dft", "energy_above_hull_meV_per_atom": 96, "magnetic_order": "ferromagnetic", "kind_of_order_is_decided_in_this_method": false}, "notes_on_the_results": {"notes": ["The mean ε₁ first rises through zero at 0.37 eV, but with an ε₂ of 5.4 that is too damped to count as a plasmon. The mean ε has no plasmon up to 24 eV.", "Up to 8 eV, the mean ε₂ of the transitions between bands has local peaks of 12 at 1.5 eV and 13 at 2.8 eV. It is already over 1 at 0.3 eV, the lowest energy that is looked at, so no onset is given.", "The absorption of a small sphere of it in water has no strong, clear peak between 0.5 and 5 eV, but rises to 72 μm² per μm³ by 5 eV. The sphere's plasmon needs ε₁ near −3.5 and a small ε₂.", "The remaining notes are on the crystal's structure and ground state.", "The magnetic order is undecided, since the lowest states are too close to rank with confidence.", "The crystal comes out as a metal with its U, which suits insulators: a U favours moments, and an order of charges or orbitals that would open a gap can be missed."]}, "run_times": {"this_property": ["r²SCAN+U single point with independent-particle optics (20 atoms, 8×8×8 k-mesh, 220 bands, k·p interpolation between the k-points, spin-polarised): 80 s on 16 vCPUs (AMD EPYC)."]}}